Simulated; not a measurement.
{"formula": "TiPdIn2", "space_group": "Cmcm", "property": "relaxed structure and formation energy", "method": {"name": "r²SCAN", "program": "dft", "known_error": "On alloys and other crystals with few anions or none in our tests, it missed measured formation enthalpies by 0.05 eV per atom and volumes by 1.5% on average. Its competing phases and elements may have used any of our builds. Put on one zero, their energies agreed within 0.13 meV per atom in nine of ten, but about one magnetic run in fifty ended in another state."}, "notes": ["A learned potential took the relaxation's first steps, and DFT finished it. No distortion of lower symmetry was looked for, except any that an order of spins or orbitals brings, so the crystal may be unstable against one.", "The hull is built from a list of measured and predicted phases of these elements, in the same method. Most of those were relaxed by a learned potential and then loosely by DFT, which in a few left the potential's cell as it was.", "In our tests the cohesive energies of 22 transition metals missed by 0.4 eV per atom on average, and a compound carries its elements' errors in proportion.", "The states at the Fermi level are averaged over about 0.1 eV.", "The formation energy is relative to ω-Ti (lower in r²SCAN than its usual form), fcc Pd (ferromagnetic in r²SCAN, unlike the real metal; the moments lower that metal by about 10 meV per Pd atom) and tetragonal In.", "Our list of phases has no other structure of this formula, so none was compared.", "r²SCAN can give a metal moments that are too large, or that the real one lacks, and can choose the wrong order."], "caution": "Some of these results are doubtful; see the notes after them.", "structure": {"cell": {"a": 4.488, "b": 10.521, "c": 6.624}, "sites": [["Ti", "4c", 0, 0.0743, 0.25], ["Pd", "4c", 0, 0.8231, 0.25], ["In", "8f", 0, 0.3643, 0.0265]], "relaxed_in": "r²SCAN", "before_relaxation": {"source": "a guess, made by putting other elements into a known structure and scaling its cell", "space_group": "Cmcm", "cell": {"a": 4.392, "b": 10.316, "c": 6.729}, "sites": [["Ti", "4c", 0, 0.0729, 0.25], ["Pd", "4c", 0, 0.7924, 0.25], ["In", "8f", 0, 0.3693, 0.0484]]}}, "values": {"formation_energy_eV_per_atom": -0.295, "energy_above_hull_meV_per_atom": 153, "cohesive_energy_eV_per_atom": 3.69, "band_gap_eV": 0.0, "states_at_fermi_level_per_eV_per_atom": 0.36, "unenhanced_sommerfeld_coefficient_mJ_per_K2_per_mol_of_atoms": 0.84, "density_g_per_cm3": 8.15, "volume_Å3_per_atom": 19.55, "magnetic_order": "antiferromagnetic", "kind_of_order_is_decided_in_this_method": true, "net_moment_μB_per_formula_unit": 0.0, "dimensions_of_bonding": 3, "is_polar": false, "nearest_neighbours_Å": {"Ti–Pd": 2.64, "Pd–In": 2.69}, "neighbours": {"Ti": "1 Pd at 2.64 Å and 10 In (4 at 2.97, 2 at 3.39 and 4 at 3.48 Å) [4 more Pd at 3.45 to 3.48 Å]", "Pd": "1 Ti at 2.64 Å and 6 In (2 at 2.69 and 4 at 2.72 Å)", "In": "3 Pd (1 at 2.69 and 2 at 2.72 Å), 4 In (1 at 2.88, 1 at 2.96 and 2 at 3.31 Å) and 5 Ti (2 at 2.97, 1 at 3.39 and 2 at 3.48 Å)"}, "shortest_distances_of_other_pairs_Å": {"Ti–Ti": 3.66}, "lowest_mixture_of_other_formulas": [{"formula": "Pd2In3", "space_group": "P-3m1", "share_of_atoms": 0.417, "formation_energy_eV_per_atom": -0.556, "structure_is_from": "the Materials Project"}, {"formula": "Ti3Pd2In3", "space_group": "P-62m", "share_of_atoms": 0.333, "formation_energy_eV_per_atom": -0.451, "structure_is_from": "OQMD"}, {"formula": "TiIn", "space_group": "P4/mmm", "share_of_atoms": 0.25, "formation_energy_eV_per_atom": -0.263, "structure_is_from": "the Materials Project"}], "energy_above_that_mixture_meV_per_atom": 153}, "notes_on_the_results": {"notes": ["In its magnetic order, a distortion strains the crystal by up to 1.1% and shifts atoms by up to 0.03 Å, which is averaged out in the structure that is given."]}, "run_times": {"relaxation_and_ground_state": ["The learned potential PET-MAD, first guess at the structure, which DFT may not use (8 atoms): 10 s on 4 vCPUs (AMD EPYC).", "r²SCAN single point, 7 runs (8 atoms): from 12 s (72 k-points, spin-polarised) to 30 s (240 k-points, spin-polarised, light settings) on 4 vCPUs (Intel Xeon), summing to 2.2 min.", "r²SCAN single point, 10 runs (spin-polarised): from 8 s to 26 s (both of those: 16 atoms, 120 k-points, light settings) on 16 vCPUs, summing to 2.4 min.", "r²SCAN relaxation, 3 runs (spin-polarised): from 9 s (8 atoms, 240 k-points, 2 steps) to 26 s (16 atoms, 128 k-points, 7 steps) on 16 vCPUs (AMD EPYC), summing to 52 s.", "r²SCAN single point with band energies (16 atoms, 300 k-points, bands at 214 k-points, spin-polarised): 49 s on 16 vCPUs (AMD EPYC).", "Together these used 76 vCPU-minutes."]}}